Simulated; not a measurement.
{"formula": "La10GaSi5", "space_group": "C2", "property": "magnetic moments under pressure", "method": {"name": "r²SCAN, from cells of slightly less and more volume with the shape and atoms relaxed, at 0 K", "program": "dft", "known_error": "In our tests of r²SCAN on three strongly magnetic metals, the net moment's fall with pressure was within 12% of the measured one in two of them, but three times too small in YFe₂, and in 29 crystals whose d ln m/d ln V was 1 or more, another meta-GGA found no magnetic order in half, and typically differed by a factor of two in the rest."}, "caution": "The crystal's structure or ground state is in some doubt; see the notes after the results.", "values": {"log_moment_slope_with_log_volume": 3.44, "hydrostatic_bulk_modulus_GPa": 48.1}, "structure": {"cell": {"a": 11.329, "b": 11.339, "c": 9.115, "beta": 128.36}, "sites": [["La", "4c", 0.0334, 0, 0.7096], ["La", "4c", 0.1396, 0.3167, 0.2921], ["La", "4c", 0.1539, 0.6662, 0.2939], ["La", "4c", 0.1763, 0.4865, 0.7098], ["La", "4c", 0.2219, 0.7417, 0.9373], ["Ga", "2a", 0, 0.8753, 0], ["Si", "2a", 0, 0.108, 0], ["Si", "2b", 0, 0.243, 0.5], ["Si", "2b", 0, 0.7428, 0.5], ["Si", "4c", 0.1129, 0.4924, 0.9996]], "relaxed_in": "r²SCAN", "starting_structure": "a guess, made by putting other elements into another crystal's structure, and relaxing or resizing it with learned potentials"}, "ground_state": {"method": "r²SCAN", "program": "dft", "energy_above_hull_meV_per_atom": 0, "magnetic_order": "antiferromagnetic"}, "notes_on_the_results": {"notes": ["With 2% less and more volume (steps of 0.02 in ln V), and the shape and atoms relaxed, in the same magnetic order, the pressure changes by +1.00 and −0.93 GPa, which is a bulk modulus of 48.1 GPa. Each 1% of volume changes a by 0.20%, b by 0.21% and c by 0.44%, and the angles too.", "The integral of the spin density's size, which is 0.14 μB per atom, changes by −7.27% when squeezed and by +6.47% when stretched, so d ln m/d ln V is 3.44.", "The remaining notes are on the crystal's structure and ground state.", "The crystal's relaxation began in space group Fmm2 with 16 atoms in the primitive cell, and didn't keep that symmetry.", "DFT often gives a metal weak moments that the real one lacks, so this one's may not be real.", "Against the structure on which the magnetic orders were first compared, the lowest one's relaxation strains the crystal by up to 2.3% and shifts atoms by up to 0.44 Å."]}, "run_times": {"this_property": ["r²SCAN relaxation in a fixed cell, 8 runs (32 atoms, 108 k-points, spin-polarised): from 24 min (3 steps) to 89 min (5 steps) on 16 vCPUs, summing to 7.0 h.", "r²SCAN relaxation in a fixed cell, 6 runs (32 atoms, 108 k-points, spin-polarised): from 40 min (4 steps) to 70 min (5 steps) on 32 vCPUs, summing to 5.0 h.", "r²SCAN relaxation in a fixed cell, with its SCF unconverged, 6 runs (32 atoms, 108 k-points, spin-polarised): 24 to 32 min each on 16 vCPUs (AMD EPYC), summing to 2.8 h.", "Together these used 317 vCPU-hours."]}}